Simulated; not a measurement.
{"subject": "A step of wet etching: the In–N bond of In(NH₂)₂(NH₃)–NHIn(NH₂)₂(NH₃), attacked in water by H₂O₂, keeping its O–O bond, with 3 further water molecules", "context": "The cluster is a free molecule that stands for one site of InN, with no lattice to hold it. A metal starts with at most four neighbours here, fewer than it has in many solids, and so may react far more easily than its film. Its levels include its uptake of water, which is taken to be fast, so they aren't like for like with a nonmetal's. It can take up only the case's own few waters, which it shares with any second metal, so it may still have too few. The etchant is met in peroxide baths. Clusters and etchants are crossed systematically, so this needn't be a workable etch, and one step's rate isn't a film's etch rate.", "cluster_smiles": "[NH2][In]([NH2])(<-[NH3])[NH:2][In:1]([NH2])([NH2])<-[NH3]", "etchant_smiles": "[OH:3]O", "numbered_atoms": "1 is the centre, 2 leaves it, and 3 or an atom like it attacks. Protons on N, O, S and halogens are free to move, so the names are of the starting forms.", "total_charge": 0, "method": {"search": "A learned potential (OrbMol-v2), with a correction for the solvent that we fitted to DFT, searched at random for the complexes, intermediates and saddles, with protons passing directly or by way of the other molecules. It kept only paths on which the named etchant breaks the named bond, though a water may bind the centre too, and which leave the cluster's other bonds whole. So an attack by another of the molecules, on another bond or on a capping group may be faster. It also left out structures with a further bridge to a metal, which can be much lower. Most of that search ran on a quicker network that we taught to copy the potential, which then refined the lowest. A second search tried more of the waters on each metal, and other ways of sharing them and their protons, at the minima and saddles of the likelier paths, and a third did so again at those that then seemed to decide the barrier. DFT converged those that seemed clearly lower, and ωB97M-V chose among them. B3LYP-D4 binds each of a metal's ligands about 10 kJ/mol more weakly than ωB97M-V. That, and its liking for H₃O⁺, were then allowed for in choosing those forms, the paths and the side wells. All structures are closed shells, so no path by way of radicals, or of the solid's own electrons and holes, was searched.", "structures_and_vibrations": "B3LYP-D4 in PySCF, in a C-PCM continuum of water with SMD's radii (but at least 2 Å for metals), then converged the lowest candidates, followed each saddle downhill to both its ends by relaxations in short steps, and gave the vibrations, by differences of its forces. Its basis is def2-SVP on H to F, and def2-TZVP on heavier atoms without the main groups' f functions, with diffuse functions on N, chalcogens and halogens. Every structure, vibration and energy here is from DFT or beyond. ", "energies": "Final energies are single points by PySCF, in the def2-TZVPD basis with density fitting, in SMD's continuum of water at 25 °C, with SMD18's radii for Br and I and at least 2 Å for each metal. Elements past Kr have def2's scalar-relativistic core potentials, and there is no other relativity, no spin–orbit coupling and no counterpoise correction. The second continuum is C-PCM, with 1.2 times the van der Waals radii (1.32 Å for H, and at least 2.4 Å for metals) and no surface tensions. The values in a vacuum are on the same structures. There most ions with two or more negative charges don't bind their last electrons, which only the basis holds in. CCSD(T) is a composite estimate of its basis limit in a vacuum, with ωB97M-V's solvation energy added: Hartree–Fock in quadruple zeta, MP2's correlation extrapolated from triple and quadruple zeta (both by PySCF), and Psi4's DLPNO-CCSD(T) less its local MP2 in triple zeta, with its normal cut-offs, but for a tight one on pairs and looser ones on triples. The bases are jun-cc-pV(n+d)Z for H, B to F and Al to Cl, cc-pwCVnZ for the d block, and aug-cc-pwCVnZ less its highest diffuse shell for the heavier p block, with core potentials from Cu on. The d block's outer cores and the heavier p block's d shells are correlated, and other cores are frozen. On 14 small reactions of ours, the local approximation was 0.014 eV (0.6% of their mean size) from canonical CCSD(T) on average, and at most 0.04 eV (3%), and bound every complex a little too weakly.", "charges_and_bond_orders": "Charges, Wiberg's bond orders (both in intrinsic atomic orbitals) and frontier levels are ωB97M-V's in SMD. Atoms are numbered by their lines in that point's own structure, and angles are in degrees.", "free_energies": "A free energy adds to each method's energy the zero-point and thermal terms of a rigid rotor and harmonic oscillator, with Grimme's free-rotor entropy for soft modes, at 1 mol/L. Each state is the lowest arrangement that was found for it, with no symmetry number or entropy of conformers, so values are for one bond. Changes of conformer and of hydrogen bonds, the moves of protons away from an intermediate's centre or within the reactants' and products' complexes, and a metal's uptake of water are all taken to be fast.", "barriers_and_rates": "The barrier is the largest rise in free energy along the path, from the separate reactants, their complex, or any intermediate that is reached before that rise's top. B3LYP-D4, with estimated thermal terms, judges which minima off the path are so reached. But where such a minimum seemed deep enough to raise the barrier, and its way in lay within about 30 kJ/mol of that top, ωB97M-V at 25 °C settles it for all methods. Every method's barrier is along the path that is lowest by ωB97M-V, which needn't be its own lowest. Rates are Eyring's, with no tunnelling or recrossing. The continuum is that of pure water at 25 °C at every temperature, which is a rough stand-in for a hot or concentrated bath, and its own entropy is counted in the energy. Bringing molecules together costs a gas's entropy here, so a barrier from the separate reactants probably grows too fast with temperature, by roughly 15 kJ/mol in 100 K, and these rates give no reliable activation energy."}, "known_errors": "These calculations missed their check against measurements, in every method. On 31 measured rates of molecules in water, ωB97M-V's barriers are 13 kJ/mol (17%) off on average, which is over a hundredfold in rate. It orders 49 of 53 clearly different pairs of molecules' rates rightly, but its differences are about as far off as the measured ones are large. Against 19 etch rates of Si, Ge and their compounds, each taken as one site's barrier, it's 27 kJ/mol (30%) off, and orders only 16 of 21 clear pairs rightly, so it doesn't predict selectivities. Its 22 activation energies are 30 kJ/mol (51%) too low on average. No molecule tested an oxidation, fluoride's attack on Si, or any bond of Si or Ge but Si–O, and nothing tested HfO₂, ZrO₂, a low-k film or any III–V compound but AlN. For metals, ωB97M-V's barriers are 15 kJ/mol (29%) too low on average for eight exchanges on dissolved Al and Ga. Against nine etch rates of metals' oxides they are 44 (54%) too low, and order only 8 of 14 clear pairs rightly. In our own tests, three new searches in place of the one, with an earlier and less thorough way of following them up, moved 102 barriers by 4 kJ/mol (6%) on average, 13 of them by over 10, and by at most 26. Converging and vibrating the structures again in a triple-zeta basis on every atom moved 21 smaller cases' barriers by 1.2 kJ/mol (1.4%) on average, and by at most 4. The forces leave out the grid's response. Adding it, on a finer grid, moved 34 structures' free energies by 0.3 kJ/mol on average (0.4% of a typical barrier), and by at most 3.", "separate_reactants": {"about": "The zero of every level is the cluster alone at 1 mol/L, and the etchant together with its waters at 1 mol/L, each in the continuum. The cluster's form has NH₂(In) and NH₂(In)(In) in place of the named form's NH(In)(In) and NH₃(In), since none was found that is clearly lower by ωB97M-V. Its metal has taken up no more water there, so the other levels include any that it then binds.", "cluster": {"centre": "In6", "centre's_charge": 1.43, "centre's_neighbours": [{"atoms": "In6–N5", "group": "NH₂(In), which leaves", "length_ang": 2.239, "bond_order": 0.39, "charge": -1.03, "hydrogen_bonds_accepted": 0}, {"atoms": "In6–N7", "group": "NH₂", "length_ang": 2.124, "bond_order": 0.66, "charge": -1.1, "hydrogen_bonds_accepted": 0, "angle_from_the_leaving_atom": 110}, {"atoms": "In6–N8", "group": "NH₂", "length_ang": 2.139, "bond_order": 0.59, "charge": -1.07, "hydrogen_bonds_accepted": 1, "angle_from_the_leaving_atom": 99}, {"atoms": "In6–N9", "group": "NH₂", "length_ang": 2.122, "bond_order": 0.65, "charge": -1.1, "hydrogen_bonds_accepted": 0, "angle_from_the_leaving_atom": 103}], "highest_filled_eV": -8.702, "lowest_empty_eV": 0.218}, "etchant_with_its_waters": {"molecules": "H₂O₂ + 3 H₂O", "highest_filled_eV": -10.452}}, "mechanism": "binding first: the metal takes a new group, beside its waters or in place of one, and the bond breaks afterwards", "lowest_path_found": [{"point": "the reactants' complex", "molecules": "In₂H₂₂N₇O₃⁺ + HO₂⁻", "free_energy_at_25_C_kJ_per_mol": {"ωB97M-V": -197.3, "PBE0-D3(BJ)": -187.5, "r²SCAN-D4": -219.9, "LC-ωPBE-D3(BJ)": -204.7, "ωB97M-V in C-PCM": -168.1}, "energy_without_thermal_terms_by_ωB97M-V_kJ_per_mol": -282.9, "centre": "In6", "centre's_charge": 1.48, "centre's_neighbours": [{"atoms": "In6–N5", "group": "NH₂(In), which leaves", "length_ang": 2.248, "bond_order": 0.4, "charge": -1.01, "hydrogen_bonds_accepted": 0}, {"atoms": "In6–N7", "group": "NH₃", "length_ang": 2.364, "bond_order": 0.29, "charge": -0.81, "hydrogen_bonds_accepted": 0, "angle_from_the_leaving_atom": 88}, {"atoms": "In6–N8", "group": "NH₃", "length_ang": 2.31, "bond_order": 0.33, "charge": -0.83, "hydrogen_bonds_accepted": 0, "angle_from_the_leaving_atom": 90}, {"atoms": "In6–N9", "group": "NH₃", "length_ang": 2.358, "bond_order": 0.29, "charge": -0.81, "hydrogen_bonds_accepted": 0, "angle_from_the_leaving_atom": 172}, {"atoms": "In6–O12", "group": "OH", "length_ang": 2.16, "bond_order": 0.45, "charge": -1.0, "hydrogen_bonds_accepted": 1, "angle_from_the_leaving_atom": 94}, {"atoms": "In6–O13", "group": "OH", "length_ang": 2.143, "bond_order": 0.47, "charge": -0.99, "hydrogen_bonds_accepted": 1, "angle_from_the_leaving_atom": 98}], "imaginary_modes_counted_as_real_per_cm": ["25i"]}, {"point": "saddle 1", "what": "Between the two ends of its descents, In6–O11 forms.", "unstable_mode_per_cm": "99i", "that_mode_mostly_changes": ["In6–O11"], "free_energy_at_25_C_kJ_per_mol": {"ωB97M-V": -183.8, "PBE0-D3(BJ)": -168.7, "r²SCAN-D4": -204.6, "LC-ωPBE-D3(BJ)": -188.0, "ωB97M-V in C-PCM": -154.1}, "energy_without_thermal_terms_by_ωB97M-V_kJ_per_mol": -269.9, "centre": "In6", "centre's_charge": 1.46, "centre's_neighbours": [{"atoms": "In6–N5", "group": "NH₂(In), which leaves", "length_ang": 2.174, "bond_order": 0.48, "charge": -1.0, "hydrogen_bonds_accepted": 0}, {"atoms": "In6–N7", "group": "NH₂", "length_ang": 2.133, "bond_order": 0.58, "charge": -1.04, "hydrogen_bonds_accepted": 1, "angle_from_the_leaving_atom": 141}, {"atoms": "In6–N8", "group": "NH₃", "length_ang": 2.385, "bond_order": 0.29, "charge": -0.82, "hydrogen_bonds_accepted": 0, "angle_from_the_leaving_atom": 86}, {"atoms": "In6–N9", "group": "NH₃", "length_ang": 2.354, "bond_order": 0.29, "charge": -0.81, "hydrogen_bonds_accepted": 0, "angle_from_the_leaving_atom": 94}, {"atoms": "In6–O11", "group": "O(O)", "length_ang": 2.876, "bond_order": 0.13, "charge": -0.69, "hydrogen_bonds_accepted": 1, "angle_from_the_leaving_atom": 76}, {"atoms": "In6–O12", "group": "OH", "length_ang": 2.144, "bond_order": 0.49, "charge": -1.04, "hydrogen_bonds_accepted": 0, "angle_from_the_leaving_atom": 104}]}, {"point": "intermediate 1", "what": "an intermediate with the bond whole, and a new group other than water on the metal", "molecules": "In₂H₂₃N₇O₅", "free_energy_at_25_C_kJ_per_mol": {"ωB97M-V": -214.9, "PBE0-D3(BJ)": -196.4, "r²SCAN-D4": -237.5, "LC-ωPBE-D3(BJ)": -217.7, "ωB97M-V in C-PCM": -189.0}, "energy_without_thermal_terms_by_ωB97M-V_kJ_per_mol": -296.1, "centre": "In6", "centre's_charge": 1.44, "centre's_neighbours": [{"atoms": "In6–N5", "group": "NH₂(In), which leaves", "length_ang": 2.243, "bond_order": 0.41, "charge": -1.0, "hydrogen_bonds_accepted": 0}, {"atoms": "In6–N7", "group": "NH₃", "length_ang": 2.349, "bond_order": 0.3, "charge": -0.81, "hydrogen_bonds_accepted": 0, "angle_from_the_leaving_atom": 88}, {"atoms": "In6–N8", "group": "NH₃", "length_ang": 2.374, "bond_order": 0.28, "charge": -0.81, "hydrogen_bonds_accepted": 0, "angle_from_the_leaving_atom": 171}, {"atoms": "In6–N9", "group": "NH₂", "length_ang": 2.197, "bond_order": 0.49, "charge": -1.06, "hydrogen_bonds_accepted": 1, "angle_from_the_leaving_atom": 94}, {"atoms": "In6–O11", "group": "O(O)", "length_ang": 2.271, "bond_order": 0.34, "charge": -0.64, "hydrogen_bonds_accepted": 1, "angle_from_the_leaving_atom": 96}, {"atoms": "In6–O12", "group": "OH", "length_ang": 2.172, "bond_order": 0.46, "charge": -1.06, "hydrogen_bonds_accepted": 0, "angle_from_the_leaving_atom": 96}]}, {"point": "saddle 2", "what": "Between the two ends of its descents, In6–N5 breaks.", "unstable_mode_per_cm": "80i", "that_mode_mostly_changes": ["N5–In6"], "free_energy_at_25_C_kJ_per_mol": {"ωB97M-V": -169.4, "PBE0-D3(BJ)": -152.2, "r²SCAN-D4": -191.7, "LC-ωPBE-D3(BJ)": -171.5, "ωB97M-V in C-PCM": -140.2}, "energy_without_thermal_terms_by_ωB97M-V_kJ_per_mol": -245.4, "centre": "In6", "centre's_charge": 1.44, "centre's_neighbours": [{"atoms": "In6–N5", "group": "NH₂(In), which leaves", "length_ang": 2.833, "bond_order": 0.14, "charge": -1.02, "hydrogen_bonds_accepted": 1}, {"atoms": "In6–N7", "group": "NH₃", "length_ang": 2.319, "bond_order": 0.32, "charge": -0.82, "hydrogen_bonds_accepted": 0, "angle_from_the_leaving_atom": 96}, {"atoms": "In6–N8", "group": "NH₂", "length_ang": 2.138, "bond_order": 0.58, "charge": -1.07, "hydrogen_bonds_accepted": 1, "angle_from_the_leaving_atom": 77}, {"atoms": "In6–N9", "group": "NH₃", "length_ang": 2.367, "bond_order": 0.29, "charge": -0.81, "hydrogen_bonds_accepted": 0, "angle_from_the_leaving_atom": 80}, {"atoms": "In6–O11", "group": "O(O)", "length_ang": 2.167, "bond_order": 0.45, "charge": -0.65, "hydrogen_bonds_accepted": 0, "angle_from_the_leaving_atom": 79}, {"atoms": "In6–O12", "group": "OH", "length_ang": 2.137, "bond_order": 0.5, "charge": -1.04, "hydrogen_bonds_accepted": 0, "angle_from_the_leaving_atom": 172}], "other_imaginary_modes_counted_as_real_per_cm": ["43i"]}, {"point": "the products' complex", "molecules": "InH₁₂N₃O₄ + InH₁₁N₄O", "free_energy_at_25_C_kJ_per_mol": {"ωB97M-V": -193.2, "PBE0-D3(BJ)": -180.7, "r²SCAN-D4": -214.9, "LC-ωPBE-D3(BJ)": -198.4, "ωB97M-V in C-PCM": -166.5}, "energy_without_thermal_terms_by_ωB97M-V_kJ_per_mol": -270.4, "centre": "In6", "centre's_charge": 1.48, "centre's_neighbours": [{"atoms": "In6–N5", "group": "NH₂(In), which leaves", "length_ang": 4.614, "bond_order": 0, "charge": -1.03, "hydrogen_bonds_accepted": 1}, {"atoms": "In6–N7", "group": "NH₃", "length_ang": 2.323, "bond_order": 0.31, "charge": -0.81, "hydrogen_bonds_accepted": 0}, {"atoms": "In6–N8", "group": "NH₃", "length_ang": 2.326, "bond_order": 0.3, "charge": -0.82, "hydrogen_bonds_accepted": 0}, {"atoms": "In6–N9", "group": "NH₃", "length_ang": 2.328, "bond_order": 0.3, "charge": -0.8, "hydrogen_bonds_accepted": 0}, {"atoms": "In6–O11", "group": "O(O)", "length_ang": 2.199, "bond_order": 0.39, "charge": -0.63, "hydrogen_bonds_accepted": 1}, {"atoms": "In6–O12", "group": "OH", "length_ang": 2.149, "bond_order": 0.48, "charge": -1.05, "hydrogen_bonds_accepted": 0}, {"atoms": "In6–O13", "group": "OH", "length_ang": 2.144, "bond_order": 0.48, "charge": -1.05, "hydrogen_bonds_accepted": 0}]}], "barrier": {"at_25_C_kJ_per_mol": {"ωB97M-V": 45.4, "PBE0-D3(BJ)": 44.2, "r²SCAN-D4": 45.8, "LC-ωPBE-D3(BJ)": 46.3, "ωB97M-V in C-PCM": 48.8}, "range_over_the_methods_kJ_per_mol": 4.6, "that_range_as_percent_of_ωB97M-V's_barrier": 10, "by_ωB97M-V_it_runs": "from intermediate 1 to saddle 2", "its_parts_by_ωB97M-V_kJ_per_mol": {"energy_in_a_vacuum": 98.5, "the_continuum": -47.8, "zero_point_energy": -3.2, "thermal_enthalpy": 0.6, "minus_T_times_entropy": -2.7}, "the_same_rise_by_the_structures'_B3LYP-D4_kJ_per_mol": 46.8}, "rates": [{"celsius": 25, "barrier_by_ωB97M-V_kJ_per_mol": 45.4, "log10_of_the_rate_per_second_with_1_mol_per_L_of_etchant": {"ωB97M-V": 4.8, "PBE0-D3(BJ)": 5.1, "r²SCAN-D4": 4.8, "LC-ωPBE-D3(BJ)": 4.7, "ωB97M-V in C-PCM": 4.2}}, {"celsius": 80, "barrier_by_ωB97M-V_kJ_per_mol": 45.3, "log10_of_the_rate_per_second_with_1_mol_per_L_of_etchant": {"ωB97M-V": 6.2, "PBE0-D3(BJ)": 6.4, "r²SCAN-D4": 6.1, "LC-ωPBE-D3(BJ)": 6.0, "ωB97M-V in C-PCM": 5.7}}], "other_minima": [{"point": "intermediate 2", "what": "an intermediate with the bond whole, and a new group other than water on the metal", "molecules": "In₂H₂₃N₇O₅", "free_energy_at_25_C_kJ_per_mol": {"ωB97M-V": -221.2, "PBE0-D3(BJ)": -202.5, "r²SCAN-D4": -247.1, "LC-ωPBE-D3(BJ)": -225.7, "ωB97M-V in C-PCM": -181.1}, "energy_without_thermal_terms_by_ωB97M-V_kJ_per_mol": -308.0, "centre": "In6", "centre's_charge": 1.46, "centre's_neighbours": [{"atoms": "In6–N5", "group": "NH₂(In), which leaves", "length_ang": 2.225, "bond_order": 0.43, "charge": -1.0, "hydrogen_bonds_accepted": 0}, {"atoms": "In6–N7", "group": "NH₃", "length_ang": 2.341, "bond_order": 0.31, "charge": -0.81, "hydrogen_bonds_accepted": 0, "angle_from_the_leaving_atom": 90}, {"atoms": "In6–N8", "group": "NH₃", "length_ang": 2.362, "bond_order": 0.29, "charge": -0.8, "hydrogen_bonds_accepted": 0, "angle_from_the_leaving_atom": 175}, {"atoms": "In6–N9", "group": "NH₃", "length_ang": 2.323, "bond_order": 0.31, "charge": -0.83, "hydrogen_bonds_accepted": 0, "angle_from_the_leaving_atom": 93}, {"atoms": "In6–O11", "group": "O(O)", "length_ang": 2.179, "bond_order": 0.42, "charge": -0.68, "hydrogen_bonds_accepted": 1, "angle_from_the_leaving_atom": 96}, {"atoms": "In6–O12", "group": "OH", "length_ang": 2.156, "bond_order": 0.48, "charge": -1.05, "hydrogen_bonds_accepted": 0, "angle_from_the_leaving_atom": 96}]}], "ways_into_side_wells": [{"from": "the reactants' complex", "to": "intermediate 2", "point": "saddle 3", "what": "Between the two ends of its descents, In6–O11 forms and H17 moves from O11 to N3.", "unstable_mode_per_cm": "65i", "that_mode_mostly_changes": ["In6–O11"], "free_energy_at_25_C_kJ_per_mol": {"ωB97M-V": -165.1, "PBE0-D3(BJ)": -150.8, "r²SCAN-D4": -188.1, "LC-ωPBE-D3(BJ)": -169.2, "ωB97M-V in C-PCM": -131.4}, "energy_without_thermal_terms_by_ωB97M-V_kJ_per_mol": -253.0, "centre": "In6", "centre's_charge": 1.5, "centre's_neighbours": [{"atoms": "In6–N5", "group": "NH₂(In), which leaves", "length_ang": 2.148, "bond_order": 0.52, "charge": -1.0, "hydrogen_bonds_accepted": 0}, {"atoms": "In6–N7", "group": "NH₃", "length_ang": 2.349, "bond_order": 0.32, "charge": -0.82, "hydrogen_bonds_accepted": 0, "angle_from_the_leaving_atom": 88}, {"atoms": "In6–N8", "group": "NH₃", "length_ang": 2.22, "bond_order": 0.4, "charge": -0.83, "hydrogen_bonds_accepted": 0, "angle_from_the_leaving_atom": 138}, {"atoms": "In6–N9", "group": "NH₃", "length_ang": 2.323, "bond_order": 0.31, "charge": -0.81, "hydrogen_bonds_accepted": 0, "angle_from_the_leaving_atom": 97}, {"atoms": "In6–O11", "group": "OH(O)", "length_ang": 2.81, "bond_order": 0.12, "charge": -0.51, "hydrogen_bonds_accepted": 0, "angle_from_the_leaving_atom": 76}, {"atoms": "In6–O12", "group": "OH", "length_ang": 2.119, "bond_order": 0.53, "charge": -1.03, "hydrogen_bonds_accepted": 0, "angle_from_the_leaving_atom": 115}], "other_changing_bonds": [{"atoms": "O11–H17", "length_ang": 1.035, "bond_order": 0.65}]}], "net_reaction": {"about": "That bond's reaction with the neutral reagent, between separate molecules in the continuum with no explicit water, each at 1 mol/L but for water, which is pure. The form of [NH2][In]([NH2])(<-[NH3])[NH][In]([NH2])([NH2])<-[NH3] that is used has NH₂(In) and NH₂(In)(In) in place of the named form's NH(In)(In) and NH₃(In), since none was found that is clearly lower by ωB97M-V. Against eight measured equilibria, ωB97M-V's net reactions are 28 kJ/mol (109%) too favourable for the four in which HF replaces a borate's OH, and 6 (47%) off on average for the rest.", "smiles": "OO + [NH2][In]([NH2])(<-[NH3])[NH][In]([NH2])([NH2])<-[NH3] >> [NH2][In]([NH2])(<-[NH3])[O]O + [NH2][In]([NH2])([NH2])<-[NH3]", "free_energy_at_25_C_kJ_per_mol": {"ωB97M-V": -24.3, "PBE0-D3(BJ)": -16.3, "r²SCAN-D4": -27.7, "LC-ωPBE-D3(BJ)": -18.8, "CCSD(T)": -23.3, "ωB97M-V in C-PCM": -19.8}, "energy_without_thermal_terms_by_ωB97M-V_kJ_per_mol": -6.1}, "other_saddles_or_held_points": {"about": "These are the structures' own B3LYP-D4 energies, with no thermal terms, above the reactants' complex. None is on the paths above.", "list": [{"between": ["the products' complex", "intermediate 2"], "is_a_saddle": true, "energy_kJ_per_mol": 48.6, "changing_bonds_ang": ["N–In 3.12"]}]}, "starts_in_the_search": 11096, "series": ["M(NH₂)₂(NH₃)–NHM(NH₂)₂(NH₃), in which what changes is the element M", "In(NH₂)₂(NH₃)–NHIn(NH₂)₂(NH₃) with each etchant"], "structures_ang": {"the separate cluster": ["N 0.245 1.380 -2.375", "In -1.299 0.896 -1.040", "N -1.514 -1.340 -1.251", "N -3.253 1.619 -1.304", "N -0.511 0.775 1.001", "In 1.357 -0.446 1.177", "N 2.037 -0.434 3.188", "N 0.609 -2.314 0.450", "N 2.685 0.507 -0.177", "H 0.108 2.298 -2.804", "H 1.126 1.430 -1.854", "H -2.421 -1.682 -0.921", "H -1.415 -1.650 -2.221", "H -3.254 2.628 -1.477", "H -3.806 1.483 -0.453", "H -1.229 0.390 1.622", "H -0.330 1.720 1.353", "H 2.246 0.519 3.499", "H 1.309 -0.774 3.822", "H 0.276 -2.903 1.219", "H 1.354 -2.853 0.002", "H 3.616 0.613 0.233", "H -0.759 -1.803 -0.674", "H 2.822 -0.061 -1.017"], "the reactants' complex": ["N 1.559 -1.822 2.143", "In 0.647 0.358 2.239", "N 2.372 1.152 1.293", "N -0.441 2.411 2.259", "N -0.890 -0.443 0.907", "In -0.200 -0.631 -1.224", "N -1.688 -2.452 -1.472", "N -1.944 0.732 -1.888", "N 0.228 -0.940 -3.522", "O -0.223 3.346 -1.006", "O -1.466 2.977 -0.296", "O 1.306 -2.107 -0.753", "O 1.103 1.071 -1.263", "O 0.297 0.221 4.316", "H 2.517 -1.897 2.493", "H 1.005 -2.529 2.631", "H 3.212 0.603 1.491", "H 2.578 2.106 1.597", "H -1.214 2.421 2.929", "H 0.186 3.172 2.530", "H -0.840 2.643 1.312", "H -1.730 0.139 0.939", "H -2.619 -2.235 -1.109", "H -1.347 -3.264 -0.951", "H -2.866 0.314 -1.746", "H -1.894 1.013 -2.869", "H 0.821 -0.187 -3.880", "H 0.724 -1.817 -3.696", "H -0.617 -0.954 -4.100", "H -1.882 1.601 -1.297", "H 1.559 -2.054 1.131", "H -1.810 -2.752 -2.442", "H 0.267 2.468 -1.100", "H 2.161 -1.784 -1.072", "H 1.634 1.087 -0.426", "H -1.183 -1.364 1.245", "H 0.675 -0.602 4.658"], "saddle 1": ["N 0.579 -1.666 -1.201", "In 1.894 -0.322 0.201", "N 1.001 -1.715 1.804", "N 3.552 -1.943 -0.229", "N 0.330 1.187 0.799", "In -1.609 1.274 -0.180", "N -3.058 0.028 -1.130", "N -0.395 1.421 -2.228", "N -2.807 1.373 1.844", "O -2.043 -2.095 0.100", "O -1.674 -1.227 1.238", "O -1.954 3.369 -0.481", "O 2.406 0.738 -1.610", "O 3.405 0.523 1.489", "H 0.469 -1.276 -2.138", "H -0.368 -1.834 -0.818", "H -0.041 -1.622 1.661", "H 1.260 -2.699 1.713", "H 3.804 -1.971 -1.220", "H 4.406 -1.726 0.290", "H 3.273 -2.891 0.035", "H 0.181 1.090 1.807", "H -4.000 0.253 -0.800", "H 1.225 -1.432 2.760", "H -0.515 2.353 -2.629", "H -0.715 0.754 -2.934", "H -3.785 1.661 1.768", "H -2.379 1.925 2.591", "H -2.778 0.382 2.110", "H 0.620 1.264 -2.089", "H 1.010 -2.585 -1.323", "H -2.505 -1.406 -0.494", "H -3.069 0.174 -2.141", "H -2.504 3.716 0.236", "H 2.969 1.491 -1.382", "H 0.758 2.110 0.681", "H 3.058 1.327 1.901"], "intermediate 1": ["N 1.040 -1.682 0.927", "In -0.245 -0.071 1.989", "N -1.939 -1.570 1.326", "N 0.262 -1.372 3.890", "N -0.863 1.174 0.254", "In 0.015 0.939 -1.796", "N 2.134 0.930 -0.781", "N 1.268 0.717 -3.801", "N -1.896 0.412 -2.742", "O -1.167 -1.839 -1.636", "O 0.210 -1.321 -1.697", "O 0.231 3.067 -2.175", "O 1.531 1.156 2.166", "O -1.535 0.928 3.403", "H 0.805 -1.636 -0.092", "H 0.847 -2.629 1.258", "H -1.807 -1.743 0.317", "H -1.924 -2.476 1.800", "H -0.085 -0.928 4.743", "H -0.157 -2.305 3.846", "H 1.270 -1.505 4.007", "H -1.881 1.111 0.165", "H 2.038 1.030 0.246", "H -2.875 -1.181 1.455", "H 1.918 1.493 -3.942", "H 0.657 0.688 -4.621", "H -1.889 0.514 -3.760", "H -2.675 0.981 -2.404", "H -1.661 -1.062 -2.111", "H 1.818 -0.145 -3.812", "H 2.043 -1.525 1.036", "H 2.705 1.709 -1.115", "H 2.665 0.075 -0.958", "H -0.369 3.550 -1.589", "H 2.191 0.726 2.728", "H -0.688 2.144 0.529", "H -1.995 1.648 2.948"], "saddle 2": ["N -0.553 -0.983 1.855", "In 0.551 1.013 1.422", "N 2.456 -0.047 2.430", "N 0.113 1.514 3.692", "N 1.156 0.306 -0.562", "In -0.976 -0.790 -2.069", "N -2.671 -0.082 -0.654", "N -0.478 -2.385 -0.736", "N 0.807 -1.174 -3.577", "O 0.307 1.924 -2.553", "O -0.982 1.263 -2.762", "O -2.454 -1.472 -3.455", "O -1.383 1.882 0.968", "O 1.638 2.882 1.408", "H -0.524 -1.571 0.988", "H -1.534 -0.835 2.100", "H 2.222 -0.675 3.203", "H 2.972 -0.602 1.743", "H -0.813 1.936 3.795", "H 0.788 2.187 4.064", "H 0.137 0.696 4.306", "H 2.094 0.675 -0.755", "H -2.281 0.652 -0.024", "H 3.110 0.648 2.799", "H 0.372 -2.868 -1.040", "H 0.679 1.362 -1.804", "H 0.760 -0.550 -4.386", "H 1.714 -1.016 -3.130", "H 0.810 -2.132 -3.935", "H -1.219 -3.091 -0.790", "H -0.137 -1.522 2.617", "H -3.452 0.328 -1.169", "H -3.053 -0.834 -0.075", "H -2.042 -1.712 -4.298", "H -1.249 2.643 0.385", "H 1.308 -0.703 -0.490", "H 1.807 3.134 0.489"], "the products' complex": ["N 0.909 -0.265 -2.432", "In 1.180 -1.944 -0.824", "N -0.930 -2.088 -0.552", "N 1.563 -3.776 0.718", "N 2.336 -0.598 0.377", "In -1.429 2.067 0.465", "N -2.270 0.604 -1.131", "N -0.215 3.257 2.053", "N -0.764 0.153 1.613", "O 1.634 1.964 0.151", "O 0.439 1.973 -0.692", "O -2.091 3.814 -0.598", "O -3.211 1.986 1.656", "O 2.193 -3.050 -2.317", "H 0.702 0.606 -1.903", "H 0.141 -0.434 -3.086", "H -1.360 -2.357 -1.442", "H -1.165 -2.850 0.091", "H 1.166 -3.568 1.638", "H 2.559 -3.960 0.861", "H 1.139 -4.652 0.403", "H 2.366 -0.922 1.348", "H -1.911 -0.349 -0.938", "H -1.989 0.858 -2.081", "H 0.763 3.066 1.806", "H -0.364 2.960 3.019", "H -0.901 -0.656 0.987", "H 0.224 0.170 1.875", "H -1.308 -0.005 2.463", "H -0.365 4.267 2.013", "H 1.748 -0.103 -2.992", "H -3.291 0.566 -1.120", "H 1.867 0.961 0.246", "H -1.378 4.105 -1.184", "H -3.785 2.726 1.411", "H 3.310 -0.623 0.062", "H 2.490 -3.901 -1.963"], "intermediate 2": ["N 1.161 -1.646 0.912", "In -0.236 -0.149 1.999", "N -1.824 -1.680 1.270", "N 0.259 -1.490 3.880", "N -0.898 1.094 0.257", "In 0.097 0.862 -1.719", "N 2.181 1.058 -0.671", "N 1.316 0.690 -3.735", "N -1.897 0.355 -2.797", "O -1.109 -1.923 -1.446", "O 0.233 -1.312 -1.669", "O 0.069 2.958 -2.222", "O 1.568 1.026 2.263", "O -1.521 0.854 3.415", "H 0.917 -1.598 -0.109", "H 1.026 -2.608 1.229", "H -1.606 -1.813 0.245", "H -1.794 -2.593 1.729", "H 1.267 -1.578 4.024", "H -0.133 -1.087 4.734", "H -0.114 -2.440 3.799", "H -1.908 0.971 0.141", "H 2.055 1.123 0.356", "H -2.782 -1.334 1.356", "H 0.699 0.678 -4.551", "H 1.869 -0.169 -3.770", "H -2.731 0.871 -2.512", "H -1.938 -0.619 -2.420", "H -1.874 0.329 -3.817", "H 1.963 1.473 -3.864", "H 2.154 -1.432 1.024", "H 2.672 1.900 -0.979", "H 2.805 0.268 -0.855", "H -0.508 3.422 -1.599", "H 1.331 1.897 2.613", "H -0.785 2.074 0.531", "H -1.984 1.571 2.960"], "saddle 3": ["N 0.663 -1.194 -1.584", "In 1.738 -0.608 0.459", "N 0.593 -2.277 1.272", "N 3.530 -2.019 -0.332", "N 0.200 0.855 1.340", "In -1.513 1.421 0.173", "N -0.029 2.086 -1.523", "N -2.792 0.527 -1.406", "N -3.129 0.944 1.772", "O -1.984 -1.976 -0.812", "O -1.782 -1.355 0.513", "O -2.146 3.426 0.438", "O 2.545 0.994 -0.774", "O 3.031 -0.131 2.156", "H -0.332 -1.458 -1.413", "H 1.116 -2.018 -1.982", "H -0.886 -1.763 0.834", "H 0.868 -3.172 0.859", "H 4.347 -1.466 -0.601", "H 3.838 -2.672 0.393", "H 3.273 -2.583 -1.146", "H -0.115 0.452 2.226", "H 0.939 1.775 -1.294", "H 0.742 -2.384 2.278", "H -2.606 0.882 -2.346", "H -3.789 0.658 -1.221", "H -2.914 1.349 2.686", "H -3.171 -0.072 1.879", "H -4.063 1.270 1.511", "H -2.569 -0.511 -1.366", "H 0.686 -0.479 -2.311", "H -0.015 3.104 -1.609", "H -0.262 1.720 -2.449", "H -1.637 4.030 -0.121", "H 3.067 1.576 -0.203", "H 0.702 1.710 1.595", "H 3.852 -0.641 2.109"]}, "run_times": ["search by a learned potential (OrbMol-v2) plus a model of solvation (37 atoms): 1,343 s on 32 vCPUs (AMD EPYC).", "convergence of saddles, with the descents to their ends, by B3LYP-D4 in C-PCM water, in PySCF, 7 runs (37 atoms): 1,051 to 1,851 s each on 16 vCPUs (AMD EPYC, Intel Xeon).", "relaxation of the lowest candidates by B3LYP-D4 in C-PCM water, in PySCF, 7 runs (37 atoms): 485 to 1,476 s each on 16 vCPUs (AMD EPYC, Intel Xeon).", "search by a learned potential (OrbMol-v2) plus a model of solvation, 9 runs (13 to 37 atoms): 62 to 1,866 s each on 16 vCPUs (AMD EPYC, Intel Xeon).", "vibrations by B3LYP-D4 in C-PCM water, in PySCF, 10 runs (37 atoms): 1,355 to 2,433 s each on 32 vCPUs (AMD EPYC, Intel Xeon).", "def2-TZVPD single points in PySCF, in four functionals in SMD water, and in ωB97M-V also in C-PCM and a vacuum, 14 runs (37 atoms): 1,339 to 2,757 s each on 8 vCPUs (AMD EPYC, Intel Xeon).", "relaxation of the lowest candidates by B3LYP-D4 in C-PCM water, in PySCF, 2 runs (24 atoms): 383 to 536 s each on 8 vCPUs (AMD EPYC, Intel Xeon).", "vibrations by B3LYP-D4 in C-PCM water, in PySCF, 2 runs (24 atoms): 663 to 1,068 s each on 16 vCPUs (AMD EPYC).", "def2-TZVPD single points in PySCF, in four functionals in SMD water, and in ωB97M-V also in C-PCM and a vacuum, 6 runs (4 to 24 atoms): 22 to 888 s each on 4 vCPUs (AMD EPYC, Intel Xeon).", "relaxation of the lowest candidates by B3LYP-D4 in C-PCM water, in PySCF, 4 runs (4 to 14 atoms): 19 to 231 s each on 4 vCPUs (AMD EPYC).", "vibrations by B3LYP-D4 in C-PCM water, in PySCF, 4 runs (4 to 14 atoms): 13 to 386 s each on 4 vCPUs (AMD EPYC, Intel Xeon).", "search by a learned potential (OrbMol-v2) plus a model of solvation (4 atoms): 60 s on 4 vCPUs (AMD EPYC)."]}